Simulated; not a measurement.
{"formula": "Ba5In4Te4S7", "space_group": "Imm2", "property": "dielectric response", "method": {"name": "r²SCAN perturbation theory for the field, and r²SCAN+rVV10 finite displacements for the vibrations, at 0 K", "program": "dft", "known_error": "In our tests against measurements, in r²SCAN, electronic permittivities of main-group and closed-shell compounds were typically 4% too high (65 crystals), and static ones under 20 were 4% off (85, mostly measured at room temperature)."}, "notes": ["The indices and the reflectance, at normal incidence, hold well below the gap and above the vibrations, and the polarisability is by Clausius and Mossotti's relation. A single permittivity is a mean over directions, and the single index and the reflectance follow from the mean electronic permittivity. The principal indices are listed lowest first, and the birefringence is their spread.", "Tensors have x along a and y in the plane of a and b, and a Born tensor is that of the atom at its site's listed position, with a row for each direction of the field. An element's sites are numbered in the structure's order.", "The listed frequencies are harmonic, at Γ and transverse, with each degenerate set given once. Stability away from Γ wasn't calculated.", "The static permittivity is for a cell that keeps its shape, so it leaves out any part from a piezoelectric strain.", "The values leave out spin–orbit coupling.", "The remaining notes are on the crystal's structure and ground state.", "The gap in r²SCAN+rVV10 is typically 20 to 30% too narrow, by our tests."], "structure": {"cell": {"a": 4.391, "b": 39.104, "c": 7.361}, "sites": [["Ba", "2a", 0, 0, 0], ["Ba", "4d", 0, 0.1134, 0.1506], ["Ba", "4d", 0, 0.1846, 0.6505], ["In", "4d", 0, 0.302, 0.6298], ["In", "4d", 0, 0.4458, 0.0092], ["Te", "4d", 0, 0.0893, 0.6524], ["Te", "4d", 0, 0.2407, 0.0633], ["S", "2b", 0, 0.5, 0.1831], ["S", "4d", 0, 0.3418, 0.8835], ["S", "4d", 0, 0.3474, 0.3977], ["S", "4d", 0, 0.4476, 0.6744]], "relaxed_in": "r²SCAN+rVV10", "starting_structure": "a measured one from the Crystallography Open Database"}, "values": {"static_permittivity": 11.7, "electronic_permittivity": 5.89, "ionic_permittivity": 5.86, "refractive_index": 2.43, "principal_refractive_indices": [2.342, 2.384, 2.547], "birefringence": 0.205, "reflectance_below_the_gap": 0.173, "electronic_polarisability_Å3_per_formula_unit": 93.5, "static_permittivity_tensor": [[12.5, 0, 0], [0, 11.1, 0], [0, 0, 11.6]], "electronic_permittivity_tensor": [[6.49, 0, 0], [0, 5.68, 0], [0, 0, 5.49]], "born_charges_e": [{"site": "Ba1", "mean": 2.82, "tensor": [[2.86, 0, 0], [0, 2.7, 0], [0, 0, 2.89]]}, {"site": "Ba2", "mean": 2.62, "tensor": [[2.74, 0, 0], [0, 2.6, -0.1], [0, -0.44, 2.52]]}, {"site": "Ba3", "mean": 2.76, "tensor": [[2.86, 0, 0], [0, 2.56, -0.14], [0, 0.18, 2.86]]}, {"site": "In1", "mean": 2.6, "tensor": [[3.0, 0, 0], [0, 2.48, -0.13], [0, -0.08, 2.32]]}, {"site": "In2", "mean": 2.72, "tensor": [[3.04, 0, 0], [0, 2.8, 0.47], [0, 0.16, 2.33]]}, {"site": "Te1", "mean": -1.84, "tensor": [[-2.31, 0, 0], [0, -1.62, 0], [0, 0.11, -1.61]]}, {"site": "Te2", "mean": -2.09, "tensor": [[-3.09, 0, 0], [0, -1.94, -0.13], [0, -0.12, -1.24]]}, {"site": "S1", "mean": -2.39, "tensor": [[-1.63, 0, 0], [0, -3.54, 0], [0, 0, -2.0]]}, {"site": "S2", "mean": -2.25, "tensor": [[-2.17, 0, 0], [0, -2.02, 0.07], [0, -0.15, -2.55]]}, {"site": "S3", "mean": -2.39, "tensor": [[-2.44, 0, 0], [0, -2.19, 0.11], [0, 0.17, -2.55]]}, {"site": "S4", "mean": -2.34, "tensor": [[-2.25, 0, 0], [0, -2.25, 0.44], [0, 0.23, -2.53]]}], "infrared_active_frequencies_cm-1": [20, 32, 37, 45, 49, 49, 53, 53, 57, 61, 63, 63, 67, 68, 73, 75, 81, 82, 88, 90, 103, 105, 107, 117, 127, 150, 154, 158, 160, 161, 161, 163, 165, 171, 174, 175, 181, 204, 237, 247, 259, 291, 298, 298, 301, 337, 344, 351], "permittivity_that_each_adds": [0.09, 0.16, 0.03, 0.34, 0.09, 0.0, 0.01, 0.0, 0.01, 0.3, 0.58, 0.07, 0.04, 0.0, 0.04, 0.01, 0.01, 0.0, 0.3, 0.0, 0.06, 0.01, 0.0, 0.09, 0.1, 0.45, 0.53, 0.01, 0.11, 0.01, 0.04, 0.28, 0.01, 0.29, 0.39, 0.23, 0.49, 0.0, 0.16, 0.01, 0.06, 0.02, 0.01, 0.21, 0.07, 0.11, 0.01, 0.02], "other_optical_frequencies_cm-1": [32, 48, 59, 74, 150, 153, 160, 163, 182], "highest_polar_longitudinal_frequency_cm-1": 356}, "ground_state": {"method": "r²SCAN+rVV10", "program": "dft", "energy_above_hull_meV_per_atom": 1, "magnetic_order": "none"}, "notes_on_the_results": {"notes": ["Of the 5.86 that the ions add to the mean permittivity, 0.58 comes from the vibration at 63 cm⁻¹ (kinetic energy 61% Te and 25% Ba), 0.53 from that at 154 cm⁻¹ (87% S and 11% Ba) and 0.49 from that at 181 cm⁻¹ (83% S and 14% Ba). The lowest vibration that adds 0.1 or more is at 32 cm⁻¹ (44% Te, 25% In and 21% Ba), and adds 0.16. The polar vibrations' mean frequency, weighted by what each adds and taken over inverse squares, is 83 cm⁻¹. That leaves out those under 32 cm⁻¹, which together add only 0.09.", "The lowest optical vibration's kinetic energy is 47% Ba, 21% Te, 20% In and 11% S, and the highest one's 86% S and 14% In."]}, "run_times": {"this_property": ["r²SCAN+rVV10 finite-difference Γ-point phonons with their ground state (20 atoms, 40 k-points): 7.5 min on 16 vCPUs (AMD EPYC).", "r²SCAN DFPT permittivity and Born charges with their ground state (20 atoms, 40 k-points, 360-point k-mesh for the density and further k-points of its own for the field's response): 5.7 min on 16 vCPUs (Intel Xeon).", "Together these used 3.5 vCPU-hours."]}}